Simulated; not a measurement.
{"formula": "Cs4Ge(P2Se6)2", "space_group": "Pca2_1", "property": "the band gap in LAK, TASK, mTASK or HLE17, semilocal stand-ins for a hybrid", "method": {"name": "a meta-GGA made for gaps, starting from the crystal as relaxed in r²SCAN+rVV10", "program": "VASP 6.6.1", "settings": {"functional": "TASK"}, "run_in": "TASK", "in_general": "Each meta-GGA is self-consistent on the ground state's structure and magnetic order, without spin–orbit coupling. Against measured gaps, our mean signed errors for s–p semiconductors and for insulators over 4.5 eV were: TASK +0.1 and −0.5 eV, mTASK +0.4 and +0.5, LAK −0.2 and −2.4, HLE17 −0.3 and −1.7, and r²SCAN −0.6 and −2.5. All were low for oxides with empty d shells, and TASK averaged −0.7 in oxides and fluorides. VASP gives the levels, and our own scripts find the band edges. Any check in GPAW calls Libxc through a wrapper of our own for LAK and HLE17, and makes some of its PAW files afresh."}, "structure": {"cell": {"a": 14.257, "b": 7.589, "c": 24.61}, "sites": [["Cs", "4a", 0.035, 0.2347, 0], ["Cs", "4a", 0.124, 0.27, 0.3919], ["Cs", "4a", 0.1737, 0.6828, 0.1259], ["Cs", "4a", 0.1797, 0.7176, 0.7652], ["Ge", "4a", 0.0774, 0.1681, 0.6917], ["P", "4a", 0.0466, 0.726, 0.3038], ["P", "4a", 0.1002, 0.2267, 0.8372], ["P", "4a", 0.1074, 0.3346, 0.5562], ["P", "4a", 0.2069, 0.1105, 0.5766], ["Se", "4a", 0.0169, 0.7556, 0.0162], ["Se", "4a", 0.0557, 0.945, 0.2386], ["Se", "4a", 0.0591, 0.4791, 0.2613], ["Se", "4a", 0.0697, 0.4389, 0.6422], ["Se", "4a", 0.1041, 0.9384, 0.6283], ["Se", "4a", 0.1053, 0.9788, 0.8778], ["Se", "4a", 0.1347, 0.458, 0.8826], ["Se", "4a", 0.1408, 0.7798, 0.3685], ["Se", "4a", 0.1821, 0.1958, 0.1292], ["Se", "4a", 0.1889, 0.5322, 0.5166], ["Se", "4a", 0.1941, 0.2216, 0.759], ["Se", "4a", 0.2391, 0.9835, 0.5023]], "relaxed_in": "r²SCAN+rVV10", "starting_structure": "a measured one from the Crystallography Open Database"}, "values": {"band_gap_in_TASK_in_eV": 2.02, "excess_of_the_least_direct_gap_over_the_band_gap_in_TASK_in_eV": 0}, "notes_on_the_results": {"notes": ["Band gap in TASK, by VASP, on the structure that r²SCAN+rVV10 gave: 2.02 eV, direct, at Γ.", "Band gap in r²SCAN+rVV10 itself, by our DFT code in the ground state: 1.56 eV, direct, at Γ."]}, "run_times": {"this_calculation": ["VASP, TASK ground state and band-edge search (84 atoms, 6 k-points): 3.4 h on 60 vCPUs (AMD EPYC)."]}}